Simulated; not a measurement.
{"series": "CCF2*, on the clean faces of conductors", "what_changes": "the face", "about": "These values are gathered from the members' own records, and the series may have further members that aren't given here. A pair of members is compared in the methods that have both. The methods disagree on it if two put it in opposite orders, each by more than any stated margin, and it's otherwise too close to tell if one is within that margin. Signs are counted likewise. A percentage is null where the mean size is within the margin. Agreement between methods doesn't show that they're right.", "quantities": [{"quantity": "the energy of 2 CH4(g) + 2 HF(g) → CCF2* + 5 H2(g), in eV", "methods_and_checks": ["Plane-wave PAW DFT. rev-vdW-DF2 made the structures and vibrations, from starts that learned potentials proposed, and r²SCAN+rVV10, optB88-vdW and RPBE are single points on those structures. optB88-vdW is close kin to rev-vdW-DF2, so their agreement shows little, and RPBE has no dispersion, so it binds large fragments too weakly. A star marks what is adsorbed. Each fragment is alone in its cell on a clean face, where a film that grows is crowded and rough. Energies are electronic, with no zero-point energy unless they say so. Against 9 binding energies of H, O and small molecules on Ru, Rh and Ir, derived from measurements, the mean absolute error was 0.33 eV (29% of the mean size) in rev-vdW-DF2, 0.49 (43%) in r²SCAN+rVV10, 0.33 (29%) in optB88-vdW and 0.29 (25%) in RPBE. In rev-vdW-DF2, all of them were too strong. RPBE's error is mostly that of NH₃ and two alkanes, which it binds too weakly or not at all. In rev-vdW-DF2, 7 differences between them of over 0.2 eV (0.61 on average) were 25% off, and 100% had the right sign. So rev-vdW-DF2 missed our pass mark (0.2 eV and 25%, with differences under 50% off and 85% right in sign). Trends between faces are barely tested. No measured case had a halogen, a precursor or a large ligand, or was on Mo or a compound."], "members": [{"member": "Ir(100)", "rev-vdW-DF2": 2.86, "r²SCAN+rVV10": 2.97, "optB88-vdW": 2.92, "RPBE": 3.87}, {"member": "Ir(111)", "rev-vdW-DF2": 2.97, "r²SCAN+rVV10": 3.06, "optB88-vdW": 3.01, "RPBE": 4.0}, {"member": "Rh(100)", "rev-vdW-DF2": 2.88, "r²SCAN+rVV10": 2.99, "optB88-vdW": 2.92, "RPBE": 3.92}], "agreement": {"margin": 0.05, "all methods but RPBE": {"on_each_member's_sign": {"agree": 3, "disagree": 0}, "on_each_pair's_order": {"agree": 2, "disagree": 0, "too_close_to_tell": 1}}, "all methods": {"on_each_member's_sign": {"agree": 3, "disagree": 0}, "on_each_pair's_order": {"agree": 2, "disagree": 0, "too_close_to_tell": 1}}, "r²SCAN+rVV10 against rev-vdW-DF2": {"on_each_member's_sign": {"agree": 3, "disagree": 0}, "on_each_pair's_order": {"agree": 2, "disagree": 0, "too_close_to_tell": 1}, "mean_difference": 0.103, "mean_absolute_difference_as_percent_of_the_mean_size": 3.6, "mean_absolute_difference_in_changes_between_members_as_percent_of_their_mean_size": 18.2}, "optB88-vdW against rev-vdW-DF2": {"on_each_member's_sign": {"agree": 3, "disagree": 0}, "on_each_pair's_order": {"agree": 2, "disagree": 0, "too_close_to_tell": 1}, "mean_difference": 0.0467, "mean_absolute_difference_as_percent_of_the_mean_size": 1.6, "mean_absolute_difference_in_changes_between_members_as_percent_of_their_mean_size": 18.2}, "RPBE against rev-vdW-DF2": {"on_each_member's_sign": {"agree": 3, "disagree": 0}, "on_each_pair's_order": {"agree": 2, "disagree": 0, "too_close_to_tell": 1}, "mean_difference": 1.03, "mean_absolute_difference_as_percent_of_the_mean_size": 35.4, "mean_absolute_difference_in_changes_between_members_as_percent_of_their_mean_size": 27.3}}}]}